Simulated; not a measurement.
{"formula": "Zr4BiAsP2", "space_group": "P-6m2", "property": "orbital make-up of the electronic states", "method": {"name": "r²SCAN, with Löwdin's projections of the states", "program": "our DFT code", "known_error": "In our tests on 61 crystals, our DFT code and VASP agreed within 0.05 eV on a centre and 1 point on a share nine times in ten, but another choice of orbitals often changes a share by 10 to 60% of itself, and typically moves a centre by 0.1 eV, or by 0.3 for an early metal's d and 0.7 for a metal's p."}, "notes": ["Our DFT code projects the states on free atoms' orbitals, made orthogonal by Löwdin's method, and our own script averages over energy, so counts and shares are approximate.", "A shell's centre is the mean energy of the middle 80% of its filled states, over all its element's atoms, and its marks are the means around their 10% and 90% points. Its count includes its share of the bonds, so a formally empty shell has one too.", "Energies are from the Fermi level, and states are counted down to −17 eV. A shell may have gaps between its marks, so its centre is a mean and needn't be a level. Weight in a distant band can pull a mark far out, and the centre too.", "Densities of states are of both spins, and are converged to about 5%, except beside narrow peaks and in dips. Those at the Fermi level are averaged over about 0.1 eV, so beside a steep edge they take in its tail.", "The rest of the states lies in shells that aren't named, such as most elements' outer s, or in no orbital, as between the atoms. Most metals' empty p shells aren't projected on, so their neighbours' counts and shares take in part of that weight.", "These states are calculated without spin–orbit coupling, which would split Bi 6p."], "values": {"filled_shells": {"Zr 4d": {"electrons_per_atom": 3.1, "centre_eV": -2.8, "lower_mark_eV": null, "upper_mark_eV": -0.5}, "Bi 6s": {"electrons_per_atom": 1.6, "centre_eV": -11.2, "lower_mark_eV": -12.1, "upper_mark_eV": -9.5}, "Bi 6p": {"electrons_per_atom": 3.6, "centre_eV": -2.8, "lower_mark_eV": -4.8, "upper_mark_eV": -0.8}, "As 4s": {"electrons_per_atom": 1.6, "centre_eV": -11.15, "lower_mark_eV": -11.8, "upper_mark_eV": -10.1}, "As 4p": {"electrons_per_atom": 3.8, "centre_eV": -3.15, "lower_mark_eV": -4.9, "upper_mark_eV": -1.7}, "P 3p": {"electrons_per_atom": 3.7, "centre_eV": -4.13, "lower_mark_eV": -5.4, "upper_mark_eV": -2.8}}, "states_at_the_fermi_level_per_eV_per_atom": 0.24, "mean_states_per_eV_per_atom_in_ranges_from_the_fermi_level": {"−1.5 to 0 eV": 0.42, "−0.3 to 0 eV": 0.25, "0 to 0.3 eV": 0.24, "0 to 1.5 eV": 0.45}, "shares_at_the_fermi_level_percent": {"Zr 4d": 88, "P 3p": 2, "Bi 6p": 2, "As 4p": 2, "the rest": 5}, "states_at_the_fermi_level_per_eV_per_atom_of_its_element": {"Zr 4d": 0.43, "Bi 6s": 0.008, "Bi 6p": 0.047, "As 4s": 0.003, "As 4p": 0.035, "P 3p": 0.024}}, "structure": {"cell": {"a": 3.805, "c": 13.21}, "sites": [["Zr", "2g", 0, 0, 0.3678], ["Zr", "2h", "1/3", "2/3", 0.1576], ["Bi", "1a", 0, 0, 0], ["As", "1d", "1/3", "2/3", 0.5], ["P", "2i", "2/3", "1/3", 0.2609]], "relaxed_in": "r²SCAN", "starting_structure": "a calculated one from the Open Quantum Materials Database"}, "ground_state": {"method": "r²SCAN", "program": "our DFT code", "energy_above_hull_meV_per_atom": 5, "magnetic_order": "none"}, "notes_on_the_results": {"notes": ["Part of Zr 4d lies far down, among the s bands, which pull its lower mark down to −7.6 eV, so that isn't given as a value.", "Within 1.5 eV of the Fermi level the density of states, per eV and atom and averaged over about 0.1 eV, is highest (0.86) at the upper end of that range. Within 1.5 eV of the Fermi level it is lowest (0.20) at −0.10 eV."]}, "run_times": {"this_property": ["Our DFT code, r²SCAN single point with density of states (8 atoms, 363 k-points, 2,000-point k-mesh for the density of states): 51 s on 4 vCPUs (AMD EPYC)."]}}